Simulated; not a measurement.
{"step": "AlH(CH3)2Cl* → AlH(CH3)2* + Cl*", "face": "NiAl(110)", "about": "Part of a network of reactions for the thermal atomic layer deposition of NiAl on itself. The slab was cut from the crystal at rev-vdW-DF2's lattice (a = 2.881 Å), and is 6.2 Å thick, with its lowest 50% of atoms held and Al and Ni outermost. In rev-vdW-DF2 it had the lowest surface energy of 8 endings of 5 low-index faces that aren't polar, each in its smallest cell, at chemical potentials midway between those of the film's equilibria with its two neighbouring solids. In rev-vdW-DF2's tests of this slab with Cl, CO and an adatom, a finer k-mesh than the energies' moved an energy of adsorption by up to 0.02 eV (1.2%), a wider cell (where the site was the same) by 0.01 eV (1.1%), and more held layers by 0.04 eV (2.9%), where the percentages are of those energies' mean size.", "method": "Plane-wave PAW DFT in our DFT code. rev-vdW-DF2 made the structures and vibrations, from starts that learned potentials proposed, and r²SCAN+rVV10, optB88-vdW and RPBE are single points on those structures. optB88-vdW is close kin to rev-vdW-DF2, so their agreement shows little, and RPBE has no dispersion, so it binds large fragments too weakly. A star marks what is adsorbed. Each fragment is alone in its cell on a clean face, where a film that grows is crowded and rough. Energies are electronic, with no zero-point energy unless they say so. The slab is Al32Ni32, with its lowest 32 atoms held, in a cell of 0.94 nm² by 25 Å, with a dipole correction. Its k-mesh is 2×2 shifted for structures and 3×3 for energies, which are extrapolated from a Gaussian smearing of 0.2 eV. Each energy had a search for lower electronic states. rev-vdW-DF2's also tested for a magnet, and the other methods have spin only where it found one. Wavenumbers are with the slab held still, so by the reduced mass the stretch of a bond to one of its atoms is too low, by up to about half where that atom is much the lighter. Reactants and products are each at their lowest found, and apart, from runs that aren't among those timed here. For a metal complex that any cycle doses, a whole silane, H2, O2, O3 and N2O, that is only among the forms in which it lands from the gas. Atoms count as bonded within 1.22 times the sum of their covalent radii plus 0.1 Å, and hollows of different stacking aren't told apart.", "search": "The learned potential PET-MAD began 18 scans and 40 guesses with the bonds half made, and refined the lowest, which it also tried at 24 other places. Another learned potential climbed from 32 copies of the lowest tops. DFT tried 4 of the lowest paths, and a lower one may exist. Moves between sites and conformers are taken to be faster than the step. One calculator jumped between all these structures, which is the likely cause of any warning on its trajectory's energy.", "known_errors": ["Against 15 barriers of small molecules on Ru, Rh, Ir and NiAl, derived from measurements (three are those of functionals that match molecular beams, one of them RPBE), the mean absolute error was 0.41 eV (46% of the mean size) in rev-vdW-DF2, 0.50 (55%) in r²SCAN+rVV10, 0.35 (39%) in optB88-vdW and 0.16 (18%) in RPBE. On average rev-vdW-DF2 put the 7 from the gas 0.56 eV (77%) too low, the 5 splittings on the surface 0.29 eV (31%) too low and the 3 recombinations 0.28 eV (22%) too high. In rev-vdW-DF2, 29 differences between them of over 0.2 eV (0.87 on average) were 58% off, and 86% had the right sign. So rev-vdW-DF2 missed our pass mark (0.2 eV and 25%, with differences under 50% off and 85% right in sign). RPBE met it. Trends between faces are barely tested. No measured case had a halogen, a precursor or a large ligand, or was on Mo or a silicide.", "In all 26 whole reactions that were checked against tabulated enthalpies (of metal halides, carbonyls and RuO₄), all four methods put the way from the gaseous precursor to the film too far uphill, by a mean 1.6 to 1.9 eV a molecule (47% to 57% of the mean size). Their spread doesn't show this error, and how it's shared among the steps is unknown.", "A random 162 steps were searched again on PET-MAD alone, about three times as hard and from another seed. In rev-vdW-DF2 its top was over 0.1 eV lower (about 14% of a typical barrier) in 24, and that much higher in 11. Only 10 of the lower ones were converged saddles that lead to the products, and those were at most 0.5 eV lower.", "As a test of the program alone, VASP made r²SCAN+rVV10 single points on the same structures for 1099 steps of smaller fragments without spin. Its barriers differed from our DFT code's by a mean 0.004 eV (0.6% of their mean size), and by at most 0.03."], "outcome": "The top is a saddle that was converged on DFT's forces, with a negative curvature along its mode. DFT relaxations from its two sides gave the structures before and after it. Those could stop at 0.05 eV/Å, so either may be a shelf and no true minimum.", "top_above_the_reactants_eV": {"rev-vdW-DF2": 0.36, "r²SCAN+rVV10": 0.32, "optB88-vdW": 0.42, "RPBE": 0.52, "range": "0.20 eV, 49% of their mean size (0.10 eV without RPBE)"}, "reaction_energy_eV": {"rev-vdW-DF2": -0.42, "r²SCAN+rVV10": -0.7, "optB88-vdW": -0.21, "RPBE": -0.13, "range": "0.57 eV, 156% of their mean size (0.49 eV without RPBE)", "signs": "agree"}, "rates": {"about": "By transition-state theory, at kT/h over the highest in free energy of the top and the two sides, with no tunnelling, diffusion or count of equivalent paths. Where two fragments meet, a constant is per site, and is to be multiplied by both coverages. The adsorbate's atoms vibrate harmonically on a rigid slab, with imaginary modes and those under 50 cm⁻¹ raised to that, which understates the entropy of what is loosely bound.", "°C": [200, 300, 400], "forward": {"rev-vdW-DF2_zero_point_change_to_the_top_eV": -0.01, "rev-vdW-DF2_prefactor_over_the_top_at_300_°C_per_s": "5.7e+12", "log10_rate_constant_per_s": {"rev-vdW-DF2": [9.1, 9.7, 10.2], "r²SCAN+rVV10": [9.5, 10.0, 10.5], "optB88-vdW": [8.5, 9.2, 9.8], "RPBE": [7.3, 8.3, 9.0], "range": [2.2, 1.7, 1.5], "range_without_RPBE": [1.0, 0.8, 0.7]}}, "backward": {"rev-vdW-DF2_zero_point_change_to_the_top_eV": 0.02, "rev-vdW-DF2_prefactor_over_the_top_at_300_°C_per_s": "7.0e+12", "log10_rate_constant_per_s": {"rev-vdW-DF2": [4.4, 5.9, 6.9], "r²SCAN+rVV10": [1.8, 3.7, 5.1], "optB88-vdW": [6.0, 7.2, 8.0], "RPBE": [5.7, 7.0, 7.8], "range": [4.2, 3.5, 2.9], "range_without_RPBE": [4.2, 3.5, 2.9]}}}, "in_rev-vdW-DF2": {"apart": {"AlH(CH3)2Cl*": "Cl to 1 Al; H to 1 Al", "AlH(CH3)2*": "Al to 2 Al and 2 Ni; H to 1 Ni", "Cl*": "Cl to 1 Al and 2 Ni"}, "along_the_path": {"before": {"eV_against_the_top_on_the_structures_mesh": -0.22, "parting_Al1–Cl10_Å": 2.29, "bonded": "Cl to 1 Ni; H to 1 Al"}, "top": {"eV_against_the_top_on_the_structures_mesh": 0.0, "parting_Al1–Cl10_Å": 2.44, "bonded": "Al to 1 Al; Cl to 1 Al and 1 Ni; H to 1 Al"}, "after": {"eV_against_the_top_on_the_structures_mesh": -0.43, "parting_Al1–Cl10_Å": 4.59, "bonded": "Al to 1 Al and 1 Ni; Cl to 1 Al and 1 Ni; H to 1 Al"}}, "at_the_top": {"bonds_to_the_slab_Å": {"Al1–Al(s)": [3.03], "Cl10–Al(s)": [2.54], "Cl10–Ni(s)": [2.62], "H11–Al(s)": [1.7]}, "own_bonds_Å": {"Al1–C2": 1.97, "Al1–C6": 1.96, "Al1–Cl10": 2.44, "Al1–H11": 1.75}, "bader_charge_e": -0.82, "bader_charges_e": {"Al1": 2.23, "C2": -0.71, "C6": -0.7, "Cl10": -0.8}, "work_function_eV": {"clean": 4.89, "with_it": 4.87}, "d_band_centre_of_the_bonded_atoms_when_clean_eV": -1.53, "largest_move_of_a_slab_atom_Å": 0.11, "wavenumbers_cm-1": "76i 66i 23 41 65 88 102 104 139 148 198 204 493 541 595 652 674 685 692 907 1178 1182 1391 1392 1395 1398 1601 2919 2928 2988 2998 3001 3011", "structure_Å": "Al1 0.00 0.00 2.81; C2 -1.63 -0.78 3.57; H3 -1.81 -1.80 3.20; H4 -1.53 -0.85 4.67; H5 -2.53 -0.18 3.37; C6 1.65 0.58 3.70; H7 1.42 1.24 4.56; H8 2.33 1.13 3.04; H9 2.20 -0.29 4.08; Cl10 -0.83 2.21 2.19; H11 0.65 -1.28 1.81; Al(s) 0.58 -1.26 0.11; Al(s) -1.09 3.50 0.01; Ni(s) -0.29 1.10 -0.12"}}, "run_times": ["a search for a fragment's poses with the learned potential PET-MAD (75 atoms): 469 s on 16 vCPUs (AMD EPYC).", "a search for a step's saddles with the learned potential PET-MAD (75 atoms): 980 s on 16 vCPUs (AMD EPYC).", "rev-vdW-DF2 search for a saddle and its ends in our DFT code, with the learned potential PET-MAD choosing the steps, 2 runs (75 atoms): 211 to 610 s each on 16 vCPUs (AMD EPYC).", "rev-vdW-DF2 relaxation of a slab in our DFT code (64 atoms): 23 s on 16 vCPUs (AMD EPYC).", "rev-vdW-DF2 single point on a slab in our DFT code, with a search for lower electronic states, 3 runs (64 to 75 atoms): 12 to 215 s each on 16 vCPUs (AMD EPYC).", "r²SCAN+rVV10 single point on a slab in our DFT code, with a search for lower electronic states, 2 runs (64 to 75 atoms): 68 to 101 s each on 16 vCPUs (AMD EPYC).", "optB88-vdW single point on a slab in our DFT code, with a search for lower electronic states, 2 runs (64 to 75 atoms): 25 to 42 s each on 16 vCPUs (AMD EPYC).", "RPBE single point on a slab in our DFT code, with a search for lower electronic states, 2 runs (64 to 75 atoms): 17 to 26 s each on 16 vCPUs (AMD EPYC).", "searches for saddles and their ends with a learned potential, and not DFT (75 atoms): 28 s on one shared H100.", "rev-vdW-DF2 force constants of an adsorbate by finite differences in our DFT code, 2 runs (75 atoms): 347 to 380 s each on 16 vCPUs (AMD EPYC)."]}